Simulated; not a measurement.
{"step": "cyclo[CH2CHCHCHCHCH]* → C6H6* + H*", "abbreviations": {"C6H6": "benzene, C6H6"}, "face": "tetragonal MoSi₂(112)", "about": "Part of a network of reactions for the thermal atomic layer deposition of MoSi2 on itself. The slab was cut from the crystal at rev-vdW-DF2's lattice (a = 3.215, c = 7.867 Å), and is 8.3 Å thick, with its lowest 57% of atoms held and Si outermost. In rev-vdW-DF2 it had the lowest surface energy of 19 endings of 9 low-index faces that aren't polar, each in its smallest cell, at chemical potentials midway between those of the film's equilibria with its two neighbouring solids. In rev-vdW-DF2's tests of this slab with Cl, CO and an adatom, a finer k-mesh than the energies' moved an energy of adsorption by up to 0.02 eV (1.8%), a wider cell (where the site was the same) by 0.03 eV (2.3%), and more held layers by 0.09 eV (7.4%), where the percentages are of those energies' mean size. Its outer atoms shift off their symmetric places, in patterns that lie within 0.02 eV a cell of one another. The film is taken to be this form of the crystal, though it may grow in another, or be amorphous.", "method": "Plane-wave PAW DFT in our DFT code. rev-vdW-DF2 made the structures and vibrations, from starts that learned potentials proposed, and r²SCAN+rVV10, optB88-vdW and RPBE are single points on those structures. optB88-vdW is close kin to rev-vdW-DF2, so their agreement shows little, and RPBE has no dispersion, so it binds large fragments too weakly. A star marks what is adsorbed. Each fragment is alone in its cell on a clean face, where a film that grows is crowded and rough. Energies are electronic, with no zero-point energy unless they say so. The slab is Mo24Si60, with its lowest 48 atoms held, in a cell of 1.24 nm² by 25 Å, with a dipole correction. Its k-mesh is 2×2 shifted for structures and 3×3 for energies, which are extrapolated from a Gaussian smearing of 0.2 eV. Each energy had a search for lower electronic states. rev-vdW-DF2's also tested for a magnet, and the other methods have spin only where it found one. Wavenumbers are with the slab held still, so by the reduced mass the stretch of a bond to one of its atoms is too low, by up to about half where that atom is much the lighter. Reactants and products are each at their lowest found, and apart, from runs that aren't among those timed here. Atoms count as bonded within 1.22 times the sum of their covalent radii plus 0.1 Å, and hollows of different stacking aren't told apart.", "search": "The learned potential PET-MAD began 18 scans and 40 guesses with the bonds half made, and refined the lowest, which it also tried at 24 other places. Another learned potential climbed from 32 copies of the lowest tops. DFT tried 2 of the lowest paths, and a lower one may exist. Moves between sites and conformers are taken to be faster than the step. One calculator jumped between all these structures, which is the likely cause of any warning on its trajectory's energy.", "known_errors": ["Against 15 barriers of small molecules on Ru, Rh, Ir and NiAl, derived from measurements (three are those of functionals that match molecular beams, one of them RPBE), the mean absolute error was 0.41 eV (46% of the mean size) in rev-vdW-DF2, 0.50 (55%) in r²SCAN+rVV10, 0.35 (39%) in optB88-vdW and 0.16 (18%) in RPBE. On average rev-vdW-DF2 put the 7 from the gas 0.56 eV (77%) too low, the 5 splittings on the surface 0.29 eV (31%) too low and the 3 recombinations 0.28 eV (22%) too high. In rev-vdW-DF2, 29 differences between them of over 0.2 eV (0.87 on average) were 58% off, and 86% had the right sign. So rev-vdW-DF2 missed our pass mark (0.2 eV and 25%, with differences under 50% off and 85% right in sign). RPBE met it. Trends between faces are barely tested. No measured case had a halogen, a precursor or a large ligand, or was on Mo or a silicide.", "A random 162 steps were searched again on PET-MAD alone, about three times as hard and from another seed. In rev-vdW-DF2 its top was over 0.1 eV lower (about 14% of a typical barrier) in 24, and that much higher in 11. Only 10 of the lower ones were converged saddles that lead to the products, and those were at most 0.5 eV lower.", "As a test of the program alone, VASP made r²SCAN+rVV10 single points on the same structures for 1099 steps of smaller fragments without spin. Its barriers differed from our DFT code's by a mean 0.004 eV (0.6% of their mean size), and by at most 0.03."], "outcome": "The top is a saddle that was converged on DFT's forces, with a negative curvature along its mode. DFT relaxations from its two sides gave the structures before and after it. Those could stop at 0.05 eV/Å, so either may be a shelf and no true minimum.", "top_above_the_reactants_eV": {"rev-vdW-DF2": 0.77, "r²SCAN+rVV10": 0.74, "optB88-vdW": 0.73, "RPBE": 0.56, "range": "0.21 eV, 30% of their mean size (0.04 eV without RPBE)"}, "reaction_energy_eV": {"rev-vdW-DF2": -0.2, "r²SCAN+rVV10": -0.26, "optB88-vdW": -0.23, "RPBE": -0.27, "range": "0.07 eV, 29% of their mean size (0.06 eV without RPBE)", "signs": "agree"}, "rates": {"about": "By transition-state theory, at kT/h over the highest in free energy of the top and the two sides, with no tunnelling, diffusion or count of equivalent paths. Where two fragments meet, a constant is per site, and is to be multiplied by both coverages. The adsorbate's atoms vibrate harmonically on a rigid slab, with imaginary modes and those under 50 cm⁻¹ raised to that, which understates the entropy of what is loosely bound.", "°C": [200, 300, 400], "forward": {"rev-vdW-DF2_zero_point_change_to_the_top_eV": -0.16, "rev-vdW-DF2_prefactor_over_the_top_at_300_°C_per_s": "1.4e+14", "log10_rate_constant_per_s": {"rev-vdW-DF2": [7.6, 8.8, 9.7], "r²SCAN+rVV10": [7.8, 9.0, 9.9], "optB88-vdW": [7.9, 9.1, 10.0], "RPBE": [9.7, 10.6, 11.2], "range": [2.1, 1.8, 1.5], "range_without_RPBE": [0.3, 0.3, 0.3]}}, "backward": {"rev-vdW-DF2_zero_point_change_to_the_top_eV": -0.05, "rev-vdW-DF2_prefactor_over_the_top_at_300_°C_per_s": "3.3e+13", "log10_rate_constant_per_s": {"rev-vdW-DF2": [3.8, 5.5, 6.7], "r²SCAN+rVV10": [3.3, 5.1, 6.4], "optB88-vdW": [3.7, 5.5, 6.7], "RPBE": [5.1, 6.7, 7.7], "range": [1.8, 1.6, 1.3], "range_without_RPBE": [0.5, 0.4, 0.3]}}}, "in_rev-vdW-DF2": {"apart": {"cyclo[CH2CHCHCHCHCH]*": "C to 1 Si (×3)", "C6H6*": "C to 1 Si (×2)", "H*": "H to 1 Si"}, "along_the_path": {"before": {"eV_against_the_top_on_the_structures_mesh": -0.3, "parting_C7–H8_Å": 1.13, "bonded": "C to 1 Si"}, "top": {"eV_against_the_top_on_the_structures_mesh": 0.0, "parting_C7–H8_Å": 1.55, "bonded": "C to 1 Si; H to 1 Si"}, "after": {"eV_against_the_top_on_the_structures_mesh": -0.63, "parting_C7–H8_Å": 3.34, "bonded": "H to 1 Si"}}, "at_the_top": {"bonds_to_the_slab_Å": {"C1–Si(s)": [2.16], "H8–Si(s)": [1.65]}, "own_bonds_Å": {"C1–C3": 1.45, "C3–C5": 1.36, "C5–C7": 1.44, "C7–C10": 1.44, "C1–C12": 1.44, "C10–C12": 1.37}, "bader_charge_e": -0.53, "bader_charges_e": {"C1": -0.32, "C3": -0.02, "C5": -0.01, "C7": -0.02, "C10": -0.02, "C12": -0.03}, "work_function_eV": {"clean": 4.58, "with_it": 4.0}, "largest_move_of_a_slab_atom_Å": 0.18, "wavenumbers_cm-1": "722i 67 86 106 161 176 221 408 507 566 584 626 713 753 803 827 868 929 944 950 972 999 1008 1109 1144 1175 1317 1322 1339 1424 1443 1490 1604 2988 3046 3074 3077 3091 3093", "structure_Å": "C1 0.00 0.00 2.22; H2 -0.73 0.80 2.42; C3 1.39 0.30 2.53; H4 1.72 1.33 2.47; C5 2.27 -0.69 2.86; H6 3.32 -0.44 3.07; C7 1.86 -2.07 2.90; H8 2.51 -2.66 1.63; H9 2.48 -2.77 3.48; C10 0.46 -2.35 2.79; H11 0.10 -3.37 2.95; C12 -0.44 -1.35 2.49; H13 -1.50 -1.58 2.42; Si(s) -0.14 0.17 0.08; Si(s) 2.94 -2.96 0.06"}}, "run_times": ["a search for a fragment's poses with the learned potential PET-MAD (97 atoms): 592 s on 16 vCPUs (AMD EPYC).", "a search for a step's saddles with the learned potential PET-MAD (97 atoms): 1,910 s on 16 vCPUs (AMD EPYC).", "rev-vdW-DF2 search for a saddle and its ends in our DFT code, with the learned potential PET-MAD choosing the steps (97 atoms): 738 s on 16 vCPUs (AMD EPYC).", "rev-vdW-DF2 relaxation of a slab in our DFT code (84 atoms): 23 s on 16 vCPUs (AMD EPYC).", "rev-vdW-DF2 single point on a slab in our DFT code, with a search for lower electronic states, 3 runs (84 to 97 atoms): 16 to 298 s each on 16 vCPUs (AMD EPYC).", "r²SCAN+rVV10 single point on a slab in our DFT code, with a search for lower electronic states, 2 runs (84 to 97 atoms): 92 to 147 s each on 16 vCPUs (AMD EPYC).", "optB88-vdW single point on a slab in our DFT code, with a search for lower electronic states, 2 runs (84 to 97 atoms): 29 to 52 s each on 16 vCPUs (AMD EPYC).", "RPBE single point on a slab in our DFT code, with a search for lower electronic states, 2 runs (84 to 97 atoms): 41 to 54 s each on 16 vCPUs (AMD EPYC).", "searches for saddles and their ends with a learned potential, and not DFT (97 atoms): 19 s on one shared H100.", "rev-vdW-DF2 force constants of an adsorbate by finite differences in our DFT code, 3 runs (97 atoms): 378 to 485 s each on 16 vCPUs (AMD EPYC)."]}